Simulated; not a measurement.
{"formula": "FeP2TeO8", "space_group": "P-1", "property": "magnetic ground state among collinear orders", "method": {"name": "r²SCAN+U (U = 2.5 eV on Fe)", "program": "dft", "known_error": "On oxides and halides with a U in our tests, it told rightly whether a magnet has a net moment or is an antiferromagnet in 158 of 184, missed measured ordered moments by 0.3 μB on average, and gave an order to 10 of 11 that really have none. Its competing phases and elements may have used any of our builds. Put on one zero, their energies agreed within 0.13 meV per atom in nine of ten, but about one magnetic run in fifty ended in another state."}, "notes": ["The moments are spins alone, and a site's is that within a sphere whose radius is about 0.4 of its atom's shortest bond.", "The values with spin–orbit coupling rest on a further run, with no atom moved and the spins started along c. All the others leave it out.", "In our tests on oxides, the gap in r²SCAN with a U missed measured ones by 0.5 eV on average, and was about as often too wide as too narrow."], "caution": "Some of these results are doubtful; see the notes after them.", "values": {"magnetic_order": "antiferromagnetic", "kind_of_order_is_decided_in_this_method": true, "net_moment_μB_per_formula_unit": 0.0, "site_moments_μB": {"Fe": [3.33, -3.33]}, "with_spin_orbit": {"sizes_of_spin_moments_μB": {"Fe": 3.33}}, "without_it_on_the_same_k_points": {"sizes_of_spin_moments_μB": {"Fe": 3.33}}, "list_of_orders": [{"order": "the ground state's order (spins opposed in all of the Fe–Fe pairs at 4.92 Å, all at 5.12 Å, none at 6.14 Å and none at 6.35 Å)", "energy_meV_per_magnetic_atom": -1.3}, {"order": "spins opposed in all of the Fe–Fe pairs at 4.92 Å, all at 5.12 Å, all at 6.14 Å and none at 6.35 Å", "energy_meV_per_magnetic_atom": -1.3}, {"order": "spins opposed in all of the Fe–Fe pairs at 4.92 Å, all at 5.12 Å, none at 6.14 Å and all at 6.35 Å", "energy_meV_per_magnetic_atom": -1.3}, {"order": "spins opposed in all of the Fe–Fe pairs at 4.92 Å, all at 5.12 Å, all at 6.14 Å and all at 6.35 Å", "energy_meV_per_magnetic_atom": -1.3}, {"order": "parallel spins", "energy_meV_per_magnetic_atom": 0}]}, "structure": {"cell": {"a": 4.92, "b": 7.073, "c": 9.824, "alpha": 88.54, "beta": 82.3, "gamma": 88.83}, "sites": [["Fe", "2i", 0.071, 0.1864, 0.2717], ["P", "2i", 0.1076, 0.7499, 0.3956], ["P", "2i", 0.3629, 0.7203, 0.9121], ["Te", "2i", 0.4123, 0.2822, 0.8037], ["O", "2i", 0.1101, 0.75, 0.5478], ["O", "2i", 0.1813, 0.2902, 0.6373], ["O", "2i", 0.2154, 0.8824, 0.8491], ["O", "2i", 0.2416, 0.9245, 0.3177], ["O", "2i", 0.2622, 0.5363, 0.845], ["O", "2i", 0.2767, 0.6973, 0.0699], ["O", "2i", 0.3173, 0.5904, 0.3293], ["O", "2i", 0.3275, 0.2671, 0.1104]], "relaxed_in": "r²SCAN+U (U = 2.5 eV on Fe)", "starting_structure": "a calculated one from the Alexandria database"}, "ground_state": {"method": "r²SCAN+U", "program": "dft", "energy_above_hull_meV_per_atom": 46}, "notes_on_the_results": {"notes": ["By their coarse meshes of k-points, the list's energies can be several meV off.", "Spins are opposed in all of the Fe–Fe pairs at 4.92 Å and in all at 5.12 Å. The spins form alternating (1 1 −1) layers, 3.6 Å apart.", "This is the lowest state found from 17 collinear starts. The list's distances and energies, per Fe, are from rougher runs with fewer k-points, on the structure relaxed from parallel spins. With the full k-points, and relaxed only where that promised a gain, this state lies 1.3 meV per Fe below parallel spins. Relaxing this order promised next to no gain, so its structure is the one to which the parallel start relaxed. The list leaves out further states, from −0.9 up.", "The electrons with a U may settle in several states, and this is the lowest that a search found in this cell."]}}